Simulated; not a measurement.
{"formula": "V2WCr2", "space_group": "Cmcm", "property": "plasma frequency and Fermi velocity", "method": {"name": "r²SCAN", "program": "The DFT code and BoltzTraP2 26.3.1", "known_error": "In our tests on 28 metals, its plasma frequencies missed the measured ones by 13% in the median and were mostly too high, most of all in the magnets Fe and FeSn, at 1.7 and 2.6 times the measured."}, "notes": ["BoltzTraP2 interpolated the bands from 1833 irreducible k-points. The sums over the Fermi surface are at 300 K, without spin–orbit coupling. The plasma frequency is Drude's, unscreened. All electrons are taken to have one mean free path λ, which isn't calculated. Correlations that make electrons heavier are left out.", "These are the figures of the magnetic order that is given, and can change much with that order.", "The remaining notes are on the crystal's structure and ground state.", "r²SCAN puts the magnetic metals Cr, Fe and Co too low in energy beside many of their compounds, so one that has been made can seem unstable, most of all where that element is among its competing phases.", "r²SCAN can give a metal moments that are too large, or that the real one lacks, and can choose the wrong order."], "values": {"plasma_frequency_eV": 5.75, "rms_fermi_velocity_1e5_m_per_s": 4.74, "resistivity_times_mean_free_path_1e-16_ohm_m2": 7.89, "lowest_plasma_frequency_eV": 4.63, "highest_plasma_frequency_eV": 6.4, "resistivity_times_mean_free_path_along_best_axis_1e-16_ohm_m2": 6.44, "resistivity_times_mean_free_path_along_worst_axis_1e-16_ohm_m2": 11.8, "spin_polarisation_of_current_percent": -20}, "structure": {"cell": {"a": 2.968, "b": 20.989, "c": 4.218}, "sites": [["V", "4c", 0, 0.0488, 0.25], ["V", "4c", 0, 0.2474, 0.25], ["W", "4c", 0, 0.8519, 0.25], ["Cr", "4c", 0, 0.4518, 0.25], ["Cr", "4c", 0, 0.6489, 0.25]], "relaxed_in": "r²SCAN", "starting_structure": "a calculated one from the Alexandria database"}, "ground_state": {"method": "r²SCAN", "program": "dft", "energy_above_hull_meV_per_atom": 67, "magnetic_order": "ferrimagnetic"}, "notes_on_the_results": {"notes": ["The plasma frequency is 6.40 eV along a, 6.07 along c and 4.63 along b, with a root mean square of 5.75.", "The resistivity times λ is 6.44 × 10⁻¹⁶ Ω m² along a, 7.14 along c and 11.8 along b, with a harmonic mean of 7.89.", "The mean plasma frequency is 3.64 eV for the majority spin and 4.46 eV for the minority spin, which add in squares. In these sums the two spins have 0.27 and 0.47 states per eV and atom, with root-mean-square velocities of 4.94 and 4.62 × 10⁵ m/s. With one relaxation time, the current's spin polarisation is 20%, in favour of the minority spin."]}, "run_times": {"this_property": ["r²SCAN single point with band energies, 10 runs (10 atoms, 720 k-points, spin-polarised): from 24 s (bands at 330 k-points) to 43 s (bands at 320 k-points) on 16 vCPUs (AMD EPYC), summing to 6.0 min.", "BoltzTraP2, band interpolation and Boltzmann transport, 4 runs (10 atoms): from 11 s (21 bands, 135 irreducible k-points) to 37 s (23 bands, 1,833 irreducible k-points) on 4 vCPUs (AMD EPYC), summing to 82 s.", "Together these used 1.7 vCPU-hours."]}}